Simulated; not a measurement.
{"material": "amorphous SiO₂/largely crystalline HfO₂ with an oxide layer of 75% Tm and 25% C", "family": "dipole layers between amorphous silica and largely crystalline hafnia", "design": {"dopant": "Tm", "codopant": "C", "share": 25}, "added_cations_1e14_per_cm2": {"C": 1.81, "Tm": 5.44}, "method": "Learned potentials made this structure. NEP89 quenched the two films, and PET-MAD relaxed them, and then, with every mass set to 25 u, melted the middle of the stack at 5000 K, held it at 3200 K for 4.5 ps, cooled it to 1400 K in 9 ps and then to 100 K, and relaxed it. r²SCAN in our DFT code at 500 eV (PAW, Γ point, dipole correction) then relaxed it for up to 12 steps, towards 0.12 eV/Å. Atoms tagged 0 stayed where the potentials put them, and those tagged 2 moved as one body. The undoped stacks' and crystalline oxides' values were calculated beforehand in our DFT code, with the same PAW files. A threshold shift is the vacuum step of a blank, which is the same stack with a layer of HfO₂, less this stack's. The learned potential is poor for open 4f shells, so it melted Lu in place of Tm, and only the DFT relaxation tells the two apart. There Tm is trivalent, with its 4f electrons held in the core, so their levels are left out of the gap. In trials with C alone, no chain of bonds joined the silica to the hafnia in 12 of 16 cells. The shift of such a cell is that of two separate faces with the oxide between them, and not of a bonded gate stack. About half of the carbon was free CO₂.", "check_against_measurements": "This method missed its check: for six elements, differences between mean shifts were 0.32 V off, where 0.25 was allowed and predicting no change gives 0.44. That supports a large change's direction, and not its size. The other quantities are unchecked. No measured shift was compared for C. No measured shift was compared for Tm.", "limits": "There is no silicon channel, gate metal or fixed charge, and the layer was put at the interface by hand. The potentials have no explicit long-range electrostatics. PET-MAD's energies favour large dipoles more than r²SCAN's do, so it probably exaggerates differences between layers. The slab's free faces can set its gap. The melt's height is fixed by an assumed volume for each oxide, which the added thickness mostly repeats.", "note": "This is one small glass. Its step scatters from glass to glass by 0.6 to 1.2 V, depending on the layer, so only the mean of many is a prediction. A state's shares are as our DFT code divides it among the atoms, and another division would give other shares.", "caution": "Some of these results are doubtful; see the notes after them.", "zero_of_the_shifts": "The blank only adds HfO₂ to HfO₂, which should shift nothing, yet its vacuum step lies 0.26 ± 0.05 V from that of the stack with no layer, for an unknown cause. So the zero of these shifts is unsure by about that much, and those from the blank were mostly more negative than the measured ones.", "threshold_shift_of_all_cells_V": {"mean": -0.318, "standard_error": 0.092, "cells": 124, "mean_from_the_stack_with_no_layer": -0.047}, "r2SCAN": {"vacuum_step_hafnia_less_silica_eV": 0.969, "slab_gap_eV": 3.032, "highest_filled_state_shares": {"O": 0.96, "Si": 0.0, "Hf": 0.04, "C": 0.0, "Tm": 0.0}, "lowest_empty_state_shares": {"O": 0.7, "Si": 0.19, "Hf": 0.01, "C": 0.01, "Tm": 0.09}, "threshold_shift_V": -2.614, "largest_force_left_eV_per_angstrom": 0.588, "dopants": {"C": {"effective_coordination_number": 2.95, "oxygen_bond_angstrom": 1.277, "share_of_its_oxygens_on_Si": 0.0, "share_of_its_oxygens_on_Hf": 0.33}, "Tm": {"effective_coordination_number": 4.94, "oxygen_bond_angstrom": 2.186, "share_of_its_oxygens_on_Si": 0.36, "share_of_its_oxygens_on_Hf": 0.52}}, "Si_O_Si_bridges": 44, "oxygens_on_one_Si": 8, "O_O_bonds": 0}, "structure_from_the_learned_potentials": {"cell_angstrom": [10.5, 10.5, 29.0], "elements": "O Si Si O O Si Si O O Si O O Si O O O O O Si O O O O O O O O O Si O O Si O O O Si Si O O O Si O O O Si O O Si O O Si Si Si O Si O O O O Si O O Si Si Si O Si Si O O O O O O Hf O Hf Hf O O O O Hf Hf O Hf O O O O O O Hf Hf O O Hf Hf O O Hf O O Hf Hf O O O O Hf Hf O O Hf O O Hf O O O O O Hf O O Hf O Hf O Hf O O O O Hf O O O Hf O O O O Hf O O O C Tm O O O O O Tm Tm Tm C O O O Tm Tm O O", "tags": "011101000001011010001111010101010000000011110111101000111001010111011001112211222121221112221211221122122221111211211122121212111222221211221121111111111111111111111", "positions_angstrom": [[0.079, 10.281, 7.435], [2.81, 6.916, 12.785], [9.286, 2.185, 10.538], [1.111, 4.01, 9.672], [1.404, 2.57, 7.231], [7.151, 3.511, 8.793], [5.028, 10.358, 6.799], [2.867, 2.865, 5.121], [10.083, 4.404, 7.455], [9.795, 4.608, 5.843], [2.537, 8.238, 8.204], [8.618, 3.19, 9.443], [1.362, 2.436, 5.61], [8.476, 5.398, 13.042], [5.859, 0.519, 10.92], [9.0, 10.304, 5.276], [8.099, 1.891, 11.574], [5.268, 10.115, 8.378], [1.043, 3.939, 8.031], [8.203, 4.44, 5.492], [8.676, 9.225, 9.214], [4.368, 6.59, 12.885], [1.006, 9.11, 9.932], [1.247, 6.612, 9.799], [4.459, 1.349, 6.496], [3.684, 9.65, 10.396], [0.972, 0.906, 5.219], [6.252, 8.567, 10.231], [0.024, 10.211, 5.798], [1.301, 2.173, 13.66], [4.045, 9.175, 6.266], [7.089, 0.668, 11.994], [6.815, 3.069, 7.275], [0.403, 8.743, 5.276], [2.076, 5.134, 7.636], [9.358, 0.05, 8.487], [3.682, 5.298, 7.858], [0.218, 3.483, 5.083], [10.279, 6.094, 5.394], [7.656, 1.917, 5.156], [5.477, 4.54, 10.024], [10.363, 5.41, 11.581], [0.052, 2.573, 11.549], [6.688, 0.945, 13.488], [0.621, 7.326, 6.016], [4.106, 5.216, 9.436], [8.341, 7.273, 11.184], [5.232, 9.859, 9.973], [7.998, 9.812, 11.741], [2.228, 7.192, 5.806], [9.359, 6.551, 12.293], [4.264, 2.882, 5.967], [7.805, 0.562, 6.021], [8.265, 0.832, 7.566], [2.193, 9.486, 11.012], [5.841, 2.975, 9.642], [6.786, 5.095, 9.154], [6.435, 10.212, 6.017], [4.238, 3.925, 7.224], [1.209, 5.307, 10.675], [4.31, 6.599, 7.105], [5.556, 4.672, 11.62], [3.308, 7.849, 6.815], [1.562, 1.921, 12.077], [1.132, 7.886, 8.851], [9.895, 0.976, 9.679], [7.058, 3.302, 5.704], [7.861, 8.722, 10.552], [2.833, 2.786, 11.685], [5.545, 3.432, 5.088], [0.199, 7.421, 7.601], [2.323, 8.265, 12.066], [5.373, 4.106, 18.149], [4.392, 9.142, 17.93], [4.008, 3.743, 22.391], [0.126, 3.745, 23.866], [5.149, 8.969, 19.804], [4.238, 3.208, 16.605], [5.424, 5.498, 21.908], [2.894, 5.492, 22.103], [2.568, 0.241, 23.914], [1.657, 9.005, 19.097], [6.672, 1.992, 23.492], [10.163, 3.254, 16.59], [8.145, 5.493, 22.104], [6.673, 8.991, 23.492], [5.744, 9.281, 15.131], [9.149, 2.698, 14.866], [0.497, 4.592, 15.225], [7.817, 7.241, 23.916], [5.377, 3.746, 23.864], [5.421, 1.995, 21.906], [1.767, 0.888, 15.25], [1.423, 8.99, 23.493], [7.994, 9.458, 15.21], [6.94, 9.356, 19.296], [1.423, 5.491, 23.494], [4.009, 7.243, 22.393], [9.838, 4.692, 17.93], [0.983, 7.358, 16.499], [1.422, 1.992, 23.492], [0.127, 0.245, 23.865], [9.304, 0.195, 20.222], [9.26, 3.742, 22.392], [9.259, 7.244, 22.392], [0.126, 7.247, 23.868], [0.172, 1.996, 21.908], [4.284, 1.58, 17.87], [6.914, 1.993, 19.414], [8.047, 0.35, 18.577], [3.695, 5.383, 19.045], [2.895, 8.992, 22.104], [1.689, 0.35, 11.719], [2.48, 8.368, 17.467], [7.818, 0.241, 23.914], [6.228, 4.868, 14.515], [10.411, 5.413, 19.766], [3.956, 3.734, 20.265], [2.567, 7.239, 23.916], [2.894, 1.994, 22.103], [4.31, 7.123, 20.04], [8.144, 8.993, 22.104], [4.736, 0.034, 16.524], [2.569, 3.742, 23.917], [2.735, 4.216, 17.416], [9.258, 0.243, 22.39], [1.808, 5.67, 19.444], [4.985, 2.102, 19.724], [9.583, 7.205, 20.104], [4.008, 0.243, 22.391], [5.376, 0.247, 23.864], [0.174, 5.497, 21.909], [8.145, 1.994, 22.102], [5.376, 7.246, 23.867], [10.296, 9.05, 19.658], [0.173, 8.996, 21.908], [3.451, 6.619, 17.259], [4.322, 0.255, 20.263], [6.673, 5.491, 23.493], [5.423, 8.996, 21.909], [2.771, 9.765, 16.05], [9.45, 9.518, 17.893], [7.819, 3.741, 23.916], [2.146, 5.622, 15.919], [9.089, 3.969, 20.244], [7.052, 7.779, 14.182], [8.701, 2.124, 17.453], [6.907, 8.848, 14.848], [3.88, 4.149, 12.894], [0.27, 10.223, 14.861], [2.157, 6.705, 14.207], [10.044, 7.564, 13.28], [2.37, 5.499, 11.843], [3.509, 4.335, 14.96], [7.735, 3.763, 18.547], [6.453, 6.225, 12.924], [10.049, 3.864, 13.475], [6.758, 4.27, 15.519], [1.125, 1.967, 16.696], [3.849, 1.521, 15.357], [6.281, 3.049, 15.743], [10.039, 8.408, 15.222], [7.687, 1.238, 15.31], [7.621, 4.752, 16.286], [6.638, 0.47, 16.992]]}, "structure_after_r2SCAN": {"cell_angstrom": [10.5, 10.5, 29.0], "elements": "O Si Si O O Si Si O O Si O O Si O O O O O Si O O O O O O O O O Si O O Si O O O Si Si O O O Si O O O Si O O Si O O Si Si Si O Si O O O O Si O O Si Si Si O Si Si O O O O O O Hf O Hf Hf O O O O Hf Hf O Hf O O O O O O Hf Hf O O Hf Hf O O Hf O O Hf Hf O O O O Hf Hf O O Hf O O Hf O O O O O Hf O O Hf O Hf O Hf O O O O Hf O O O Hf O O O O Hf O O O C Tm O O O O O Tm Tm Tm C O O O Tm Tm O O", "tags": "011101000001011010001111010101010000000011110111101000111001010111011001112211222121221112221211221122122221111211211122121212111222221211221121111111111111111111111", "positions_angstrom": [[0.079, 10.281, 7.435], [2.497, 6.799, 12.858], [9.153, 2.153, 10.544], [1.047, 3.99, 9.669], [1.404, 2.57, 7.231], [7.02, 3.519, 8.816], [5.028, 10.358, 6.799], [2.867, 2.865, 5.121], [10.083, 4.404, 7.455], [9.795, 4.608, 5.843], [2.537, 8.238, 8.204], [8.462, 3.141, 9.468], [1.362, 2.436, 5.61], [8.07, 5.191, 12.779], [5.813, 0.528, 10.81], [9.0, 10.304, 5.276], [8.014, 1.847, 11.661], [5.268, 10.115, 8.378], [1.043, 3.939, 8.031], [8.203, 4.44, 5.492], [8.618, 9.24, 9.173], [4.038, 6.493, 13.146], [0.966, 9.086, 9.91], [1.167, 6.573, 9.793], [4.459, 1.349, 6.496], [3.604, 9.634, 10.451], [0.972, 0.906, 5.219], [6.16, 8.537, 10.197], [0.024, 10.211, 5.798], [0.49, 1.789, 13.698], [4.045, 9.175, 6.266], [6.955, 0.6, 11.976], [6.815, 3.069, 7.275], [0.403, 8.743, 5.276], [2.076, 5.134, 7.636], [9.358, 0.05, 8.487], [3.682, 5.298, 7.858], [0.218, 3.483, 5.083], [10.279, 6.094, 5.394], [7.656, 1.917, 5.156], [5.358, 4.558, 10.08], [10.205, 5.433, 11.599], [-0.106, 2.607, 11.504], [6.348, 0.807, 13.401], [0.621, 7.326, 6.016], [4.03, 5.249, 9.433], [8.304, 7.238, 11.001], [5.146, 9.826, 9.965], [7.889, 9.768, 11.7], [2.228, 7.192, 5.806], [9.032, 6.41, 12.241], [4.264, 2.882, 5.967], [7.805, 0.562, 6.021], [8.265, 0.832, 7.566], [2.095, 9.438, 11.059], [5.693, 2.995, 9.639], [6.683, 5.094, 9.208], [6.435, 10.212, 6.017], [4.238, 3.925, 7.224], [1.047, 5.279, 10.699], [4.31, 6.599, 7.105], [5.288, 4.692, 11.656], [3.308, 7.849, 6.815], [1.196, 1.775, 12.247], [1.13, 7.853, 8.86], [9.826, 0.972, 9.699], [7.058, 3.302, 5.704], [7.781, 8.69, 10.487], [2.498, 2.649, 12.12], [5.545, 3.432, 5.088], [0.199, 7.421, 7.601], [2.176, 8.19, 12.091], [4.254, 3.801, 18.19], [3.264, 8.857, 17.96], [2.673, 3.4, 22.426], [-1.209, 3.403, 23.901], [3.923, 8.655, 19.867], [3.194, 2.902, 16.673], [4.088, 5.155, 21.944], [1.559, 5.15, 22.138], [1.233, -0.101, 23.949], [0.429, 8.646, 19.104], [5.337, 1.649, 23.527], [9.244, 3.046, 16.677], [6.81, 5.151, 22.139], [5.338, 8.649, 23.527], [4.771, 8.788, 15.241], [8.274, 2.589, 14.932], [-0.3, 4.3, 15.245], [6.482, 6.899, 23.951], [4.042, 3.403, 23.899], [4.086, 1.653, 21.941], [0.692, 0.557, 15.365], [0.088, 8.648, 23.528], [6.959, 9.299, 15.31], [5.706, 9.078, 19.332], [0.088, 5.149, 23.529], [2.674, 6.9, 22.428], [8.671, 4.439, 17.955], [0.036, 7.064, 16.385], [0.087, 1.649, 23.527], [-1.208, -0.097, 23.9], [8.067, -0.153, 20.253], [7.925, 3.4, 22.427], [7.924, 6.902, 22.427], [-1.209, 6.905, 23.903], [-1.163, 1.654, 21.943], [3.211, 1.234, 17.91], [5.732, 1.653, 19.394], [6.854, 0.017, 18.623], [2.491, 5.046, 19.105], [1.56, 8.649, 22.139], [1.482, 0.255, 11.768], [1.394, 8.068, 17.531], [6.483, -0.101, 23.949], [5.613, 4.352, 14.297], [9.187, 5.093, 19.832], [2.71, 3.357, 20.265], [1.232, 6.897, 23.951], [1.559, 1.652, 22.138], [3.02, 6.822, 20.066], [6.809, 8.651, 22.139], [3.679, -0.267, 16.558], [1.234, 3.399, 23.952], [1.647, 3.935, 17.343], [7.923, -0.099, 22.426], [0.594, 5.258, 19.461], [3.801, 1.741, 19.803], [8.335, 6.876, 20.119], [2.673, -0.099, 22.426], [4.041, -0.096, 23.9], [-1.161, 5.155, 21.944], [6.81, 1.651, 22.137], [4.041, 6.903, 23.902], [9.082, 8.702, 19.714], [-1.162, 8.653, 21.943], [2.386, 6.332, 17.354], [3.057, -0.084, 20.292], [5.338, 5.149, 23.528], [4.088, 8.653, 21.944], [1.68, 9.445, 16.073], [8.245, 9.143, 17.923], [6.484, 3.399, 23.951], [1.314, 5.421, 15.826], [7.836, 3.654, 20.256], [6.403, 7.277, 14.859], [7.704, 1.842, 17.444], [5.986, 8.48, 15.156], [3.617, 4.077, 13.102], [-0.974, 10.088, 15.069], [1.597, 6.508, 14.125], [9.3, 7.386, 13.463], [2.237, 5.429, 11.817], [2.827, 4.177, 15.036], [6.586, 3.426, 18.525], [6.114, 6.068, 13.153], [9.36, 3.504, 13.482], [5.824, 3.891, 15.492], [0.142, 1.681, 16.808], [2.813, 1.21, 15.405], [5.281, 2.725, 15.733], [8.918, 8.172, 15.412], [6.905, 0.997, 15.431], [6.494, 4.489, 16.333], [5.569, 0.216, 16.943]]}, "notes_on_the_results": {"known_limit": "Where our DFT code holds a lanthanide's 4f shell in the core, it uses pslibrary's PAW files with an added f projector. That projector was set by agreement with VASP, so a repeat in VASP isn't wholly independent. "}, "run_times": ["melt and quench of 2 cells with the learned potential PET-MAD, 64 runs (165 atoms): 2,733 to 6,020 s each on 4 vCPUs (AMD EPYC).", "r²SCAN relaxation in our DFT code, 126 runs (165 atoms): 150 to 1,183 s each on 16 vCPUs (AMD EPYC, Intel Xeon).", "HSE06 single point in our DFT code, 4 runs (165 atoms): 540 to 1,807 s each on 16 vCPUs (AMD EPYC, Intel Xeon)."]}